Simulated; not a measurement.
{"formula": "BaRh2Bi2", "space_group": "Fddd", "property": "plasma frequency and Fermi velocity", "method": {"name": "r²SCAN+rVV10", "program": "The DFT code and BoltzTraP2 26.3.1", "known_error": "In our tests on 28 metals, its plasma frequencies missed the measured ones by 13% in the median and were mostly too high, most of all in the magnets Fe and FeSn, at 1.7 and 2.6 times the measured."}, "notes": ["BoltzTraP2 interpolated the bands from 1057 irreducible k-points. The sums over the Fermi surface are at 300 K, without spin–orbit coupling. The plasma frequency is Drude's, unscreened. All electrons are taken to have one mean free path λ, which isn't calculated. Correlations that make electrons heavier are left out."], "values": {"plasma_frequency_eV": 2.12, "rms_fermi_velocity_1e5_m_per_s": 2.53, "resistivity_times_mean_free_path_1e-16_ohm_m2": 30.5, "lowest_plasma_frequency_eV": 1.93, "highest_plasma_frequency_eV": 2.39, "resistivity_times_mean_free_path_along_best_axis_1e-16_ohm_m2": 22.7, "resistivity_times_mean_free_path_along_worst_axis_1e-16_ohm_m2": 43.3}, "structure": {"origin_choice": 2, "cell": {"a": 6.371, "b": 11.731, "c": 14.035}, "sites": [["Ba", "8a", 0.125, 0.125, 0.125], ["Rh", "16g", 0.125, 0.125, 0.5243], ["Bi", "16f", 0.125, 0.4333, 0.125]], "relaxed_in": "r²SCAN+rVV10", "starting_structure": "a calculated one from the Alexandria database"}, "ground_state": {"method": "r²SCAN+rVV10", "program": "dft", "energy_above_hull_meV_per_atom": 76, "magnetic_order": "none"}, "notes_on_the_results": {"notes": ["The plasma frequency is 2.39 eV along a, 2.01 along c and 1.93 along b, with a root mean square of 2.12. On their own k-mesh, these sums have 0.70 states per eV and atom at the Fermi level.", "The resistivity times λ is 22.7 × 10⁻¹⁶ Ω m² along a, 31.9 along c and 43.3 along b, with a harmonic mean of 30.5.", "The remaining notes are on the crystal's structure and ground state.", "Another structure of this formula, one from Alexandria in space group P2_1/m, lies 59 meV per atom below the crystal."]}, "run_times": {"this_property": ["r²SCAN+rVV10 single point with band energies, 7 runs (10 atoms, 192 k-points): from 15 s (bands at 69 k-points) to 47 s (bands at 407 k-points) on 16 vCPUs, summing to 3.3 min.", "BoltzTraP2, band interpolation and Boltzmann transport, 4 runs (10 atoms, 7 bands): from 4 s (160 irreducible k-points) to 7 s (1,057 irreducible k-points) on 4 vCPUs, summing to 22 s.", "Together these used 55 vCPU-minutes."]}}